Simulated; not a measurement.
{"material": "amorphous Si₀.₇Hf₀.₃O₁.₂₂N₀.₅₂ on Si", "family": "amorphous insulators on silicon, germanium and other cubic channels", "design": {"channel": "Si", "host": "Si", "guest": "Hf", "share": 0.3, "nitrogen": 0.3}, "what": "one cell of amorphous Si₀.₇Hf₀.₃O₁.₂₂N₀.₅₂", "formula": "Hf13N22O53Si30", "method": "Quenched from the melt with the learned potential PET-MAD, which also gave the vibrations, and relaxed with its cell in r²SCAN (our DFT code). The gap with vibrations is from one snapshot, so its difference from the gap at rest is noisy. A gap is at Γ. It passes over one filled level for every 20 anions, and up to as many empty ones that are spread over fewer than ten atoms. The optical permittivity is from r²SCAN in VASP.", "check_against_measurements": {"summary": "This method failed its check, against internal photoemission from one group on 12 channels and photoemission from seven groups on silicon. Between channels, a change in the insulator's conduction edge over the channel's valence edge was 0.68 eV off (root mean square), where 0.5 was allowed and predicting no change gives 0.70. A change of insulator was 0.69 eV off for electrons, against 0.64, and 0.87 for holes, against 0.92. Without silica, both were about twice as far off as predicting no change. Against internal photoemission, the conduction edges of insulators other than silica lay 0.5 eV too low on silicon, on average, and 0.5 eV too high on germanium. Barriers for holes were 0.7 eV too high on average, and Al₂O₃'s and HfO₂'s on silicon 0.9 to 2.3 eV too high. Nine of the alloy channels weren't compared, SiGe among them. The channel's gap, which the barrier for electrons subtracts, is unchecked, as are the density, the permittivity and the bonds.", "properties": {}}, "caveats": ["By our own rule, a cell is partly crystallised if its cations' strongest Bragg peak is over half a perfect crystal's. Glassy ones have 0.15 to 0.4 of it, and some lie between.", "The hybrid's gaps of these glasses can miss those of real films by about 2 eV either way. Silica's is 9.9 eV against a measured 8.9 (Afanas'ev and Stesmans, 2000)."], "quench_ps": 14.4, "partly_crystallised": false, "density_g_cm3": 4.405, "optical_permittivity_zz": 3.174, "gap_ev": {"r2scan": 3.845, "hse06": 4.779, "dielectric_dependent_pbe0": 6.107, "dielectric_dependent_pbe0_with_vibrations": 5.952}, "cations": {"Hf": {"anions_around": 5.538, "median_bond_angstrom": 2.103}, "Si": {"anions_around": 3.967, "median_bond_angstrom": 1.647}}, "largest_force_left_ev_angstrom": 0.049, "structure_from_learned_potential": {"lattice_angstrom": [[11.792, 0.0, 0.0], [0.0, 11.792, 0.0], [0.0, 0.0, 11.792]], "sites_fractional": [["O", 0.8425, 0.0287, 0.4806], ["Si", 0.8212, 0.5564, 0.3955], ["Si", 0.9478, 0.9524, 0.5199], ["Hf", 0.9556, 0.9127, 0.9955], ["Si", 0.9855, 0.5933, 0.8676], ["O", 0.0864, 0.829, 0.0417], ["O", 0.7353, 0.6515, 0.342], ["O", 0.6098, 0.2628, 0.9288], ["O", 0.5983, 0.0513, 0.8382], ["Si", 0.2224, 0.7285, 0.4744], ["N", 0.5689, 0.3828, 0.5732], ["Si", 0.6012, 0.6213, 0.3097], ["O", 0.7555, 0.2291, 0.4588], ["N", 0.3368, 0.9789, 0.9044], ["Si", 0.6082, 0.5747, 0.7851], ["Si", 0.4903, 0.6918, 0.543], ["O", 0.4982, 0.0871, 0.0333], ["Hf", 0.4214, 0.3407, 0.4666], ["N", 0.2202, 0.0993, 0.6777], ["Si", 0.2345, 0.6097, 0.2265], ["N", 0.3016, 0.0649, 0.4582], ["N", 0.6156, 0.5046, 0.2218], ["N", 0.1267, 0.2451, 0.8885], ["O", 0.565, 0.7371, 0.2442], ["O", 0.6888, 0.9054, 0.1487], ["N", 0.7142, 0.6895, 0.0749], ["Si", 0.3261, 0.1214, 0.5847], ["O", 0.1086, 0.2497, 0.5402], ["Si", 0.3756, 0.769, 0.0954], ["N", 0.3479, 0.6962, 0.544], ["N", 0.5717, 0.6093, 0.6447], ["O", 0.5529, 0.8147, 0.5421], ["Si", 0.3764, 0.5503, 0.8409], ["O", 0.1358, 0.6814, 0.5763], ["O", 0.7159, 0.1101, 0.0646], ["O", 0.8883, 0.6163, 0.9655], ["N", 0.9045, 0.0018, 0.1358], ["O", 0.2441, 0.2959, 0.097], ["Hf", 0.3434, 0.0274, 0.0873], ["Si", 0.9421, 0.0219, 0.7585], ["O", 0.1011, 0.6531, 0.9077], ["O", 0.9947, 0.1379, 0.6943], ["Si", 0.1814, 0.9883, 0.419], ["Si", 0.6042, 0.5158, 0.5369], ["Si", 0.1564, 0.714, 0.0156], ["O", 0.0049, 0.4587, 0.8683], ["Hf", 0.5001, 0.9261, 0.893], ["Hf", 0.1991, 0.0657, 0.8547], ["Si", 0.6196, 0.7879, 0.126], ["O", 0.7408, 0.4283, 0.016], ["O", 0.2993, 0.6469, 0.7819], ["O", 0.4175, 0.3997, 0.1699], ["O", 0.5949, 0.2734, 0.1453], ["Hf", 0.5044, 0.3126, 0.7313], ["O", 0.1447, 0.4162, 0.6808], ["N", 0.0332, 0.9936, 0.8628], ["Si", 0.778, 0.7012, 0.9468], ["Hf", 0.9141, 0.7232, 0.6015], ["O", 0.9383, 0.9247, 0.6592], ["O", 0.7572, 0.7758, 0.6314], ["N", 0.3028, 0.2739, 0.3354], ["N", 0.1712, 0.0571, 0.2904], ["Hf", 0.7656, 0.5328, 0.1415], ["Hf", 0.0195, 0.1077, 0.2144], ["O", 0.2067, 0.8554, 0.4276], ["Si", 0.8125, 0.127, 0.3887], ["Si", 0.7064, 0.3615, 0.9014], ["N", 0.1964, 0.6388, 0.3646], ["N", 0.2197, 0.4666, 0.2563], ["N", 0.42, 0.2208, 0.5941], ["O", 0.6695, 0.9826, 0.6381], ["O", 0.8625, 0.4927, 0.282], ["O", 0.8296, 0.8273, 0.9261], ["Si", 0.6389, 0.8469, 0.6474], ["O", 0.187, 0.0957, 0.0391], ["Si", 0.0561, 0.3744, 0.5748], ["Hf", 0.7472, 0.3245, 0.5898], ["N", 0.5041, 0.815, 0.0402], ["O", 0.3743, 0.2429, 0.8287], ["O", 0.0303, 0.2356, 0.1084], ["O", 0.2899, 0.7343, 0.9912], ["O", 0.5012, 0.5937, 0.8736], ["Si", 0.0991, 0.1283, 0.6008], ["O", 0.9535, 0.8285, 0.4705], ["Hf", 0.9704, 0.3151, 0.799], ["Hf", 0.2614, 0.573, 0.64], ["O", 0.3566, 0.6621, 0.1852], ["Si", 0.6868, 0.0739, 0.7389], ["N", 0.9242, 0.358, 0.6322], ["Si", 0.2958, 0.3537, 0.2137], ["O", 0.6686, 0.2047, 0.6916], ["O", 0.9507, 0.6461, 0.7477], ["N", 0.5343, 0.5956, 0.4356], ["O", 0.8153, 0.0592, 0.7912], ["Si", 0.1424, 0.231, 0.0319], ["O", 0.2946, 0.4633, 0.4887], ["O", 0.0793, 0.4496, 0.4615], ["Si", 0.7614, 0.0213, 0.1604], ["O", 0.8212, 0.2955, 0.8598], ["O", 0.907, 0.6052, 0.4871], ["O", 0.3923, 0.0967, 0.2326], ["N", 0.6457, 0.4324, 0.7899], ["Si", 0.5435, 0.3773, 0.2194], ["O", 0.7077, 0.6539, 0.839], ["N", 0.3824, 0.4503, 0.7276], ["Hf", 0.2567, 0.3559, 0.8221], ["O", 0.5636, 0.8349, 0.7641], ["O", 0.3189, 0.8793, 0.1549], ["Si", 0.5991, 0.1808, 0.0436], ["O", 0.1416, 0.6399, 0.1301], ["O", 0.7357, 0.4827, 0.488], ["O", 0.9303, 0.1713, 0.3346], ["Si", 0.1921, 0.4953, 0.3955], ["O", 0.738, 0.0737, 0.2868], ["O", 0.3007, 0.4758, 0.9305], ["Si", 0.2983, 0.132, 0.3239], ["O", 0.5357, 0.3346, 0.3485], ["N", 0.0715, 0.0241, 0.5067]]}, "structure_after_r2scan": {"lattice_angstrom": [[11.597, 0.169, -0.153], [0.169, 12.037, 0.08], [-0.153, 0.08, 11.669]], "sites_fractional": [["O", 0.8415, 0.0317, 0.4839], ["Si", 0.8208, 0.5499, 0.3955], ["Si", 0.9502, 0.9531, 0.5216], ["Hf", 0.9466, 0.9126, 0.9956], ["Si", 0.9865, 0.5913, 0.8679], ["O", 0.0776, 0.8239, 0.0408], ["O", 0.7344, 0.6422, 0.3316], ["O", 0.6151, 0.2648, 0.9255], ["O", 0.5876, 0.0568, 0.8279], ["Si", 0.2177, 0.7298, 0.4751], ["N", 0.5658, 0.3846, 0.572], ["Si", 0.5953, 0.6197, 0.3038], ["O", 0.7508, 0.2293, 0.4561], ["N", 0.3373, 0.9794, 0.9045], ["Si", 0.6124, 0.5702, 0.7844], ["Si", 0.4896, 0.6919, 0.5424], ["O", 0.4998, 0.0961, 0.0333], ["Hf", 0.4216, 0.3372, 0.4658], ["N", 0.2221, 0.1005, 0.6803], ["Si", 0.2373, 0.6114, 0.2284], ["N", 0.3061, 0.0641, 0.4626], ["N", 0.6085, 0.505, 0.2149], ["N", 0.1286, 0.2444, 0.8855], ["O", 0.5636, 0.7392, 0.2425], ["O", 0.6904, 0.9041, 0.1497], ["N", 0.7143, 0.6893, 0.0756], ["Si", 0.3283, 0.124, 0.5888], ["O", 0.1064, 0.249, 0.539], ["Si", 0.3747, 0.7733, 0.0985], ["N", 0.3445, 0.6939, 0.5486], ["N", 0.5714, 0.606, 0.6435], ["O", 0.548, 0.813, 0.54], ["Si", 0.3804, 0.5481, 0.8473], ["O", 0.1286, 0.6849, 0.576], ["O", 0.7189, 0.1076, 0.0634], ["O", 0.8918, 0.6164, 0.9678], ["N", 0.9059, 0.9962, 0.1431], ["O", 0.2283, 0.3066, 0.0963], ["Hf", 0.3525, 0.0245, 0.09], ["Si", 0.9415, 0.0234, 0.7583], ["O", 0.1026, 0.6528, 0.9041], ["O", 0.9916, 0.137, 0.693], ["Si", 0.1855, 0.9886, 0.4217], ["Si", 0.6003, 0.5145, 0.5347], ["Si", 0.1541, 0.7135, 0.0142], ["O", 0.0097, 0.4589, 0.8718], ["Hf", 0.5018, 0.9288, 0.8895], ["Hf", 0.1955, 0.0668, 0.8554], ["Si", 0.6214, 0.7897, 0.1265], ["O", 0.7459, 0.4285, 0.0164], ["O", 0.3012, 0.645, 0.7848], ["O", 0.4141, 0.3892, 0.1596], ["O", 0.6037, 0.2765, 0.144], ["Hf", 0.5068, 0.3109, 0.7373], ["O", 0.1436, 0.4119, 0.6835], ["N", 0.0312, 0.9964, 0.8699], ["Si", 0.7776, 0.7002, 0.9466], ["Hf", 0.9199, 0.7226, 0.5962], ["O", 0.9438, 0.9259, 0.6619], ["O", 0.7603, 0.7809, 0.6275], ["N", 0.3003, 0.2708, 0.3337], ["N", 0.1722, 0.0582, 0.2923], ["Hf", 0.7641, 0.5312, 0.1428], ["Hf", 0.0168, 0.1071, 0.2131], ["O", 0.2072, 0.8564, 0.4286], ["Si", 0.8078, 0.1271, 0.3882], ["Si", 0.714, 0.3605, 0.9019], ["N", 0.1941, 0.6398, 0.3659], ["N", 0.2292, 0.4712, 0.2599], ["N", 0.4212, 0.2218, 0.5983], ["O", 0.6618, 0.984, 0.6305], ["O", 0.8644, 0.4833, 0.2851], ["O", 0.8227, 0.8256, 0.9249], ["Si", 0.6386, 0.8498, 0.6428], ["O", 0.1963, 0.101, 0.0425], ["Si", 0.0567, 0.3735, 0.5732], ["Hf", 0.7459, 0.3226, 0.5877], ["N", 0.5017, 0.8222, 0.0409], ["O", 0.3813, 0.2489, 0.8373], ["O", 0.0203, 0.2283, 0.0994], ["O", 0.2875, 0.7395, 0.9928], ["O", 0.5084, 0.5877, 0.8776], ["Si", 0.0978, 0.129, 0.6001], ["O", 0.9549, 0.833, 0.4692], ["Hf", 0.9764, 0.3202, 0.7976], ["Hf", 0.2616, 0.5728, 0.643], ["O", 0.3585, 0.6654, 0.1886], ["Si", 0.681, 0.0733, 0.7316], ["N", 0.9229, 0.3594, 0.6284], ["Si", 0.2927, 0.3535, 0.2122], ["O", 0.6693, 0.2038, 0.6873], ["O", 0.9475, 0.6402, 0.7444], ["N", 0.5322, 0.5995, 0.4321], ["O", 0.8105, 0.0535, 0.7896], ["Si", 0.1379, 0.2297, 0.0309], ["O", 0.2986, 0.4631, 0.4933], ["O", 0.081, 0.4505, 0.4608], ["Si", 0.7607, 0.018, 0.1637], ["O", 0.8303, 0.2926, 0.8629], ["O", 0.9056, 0.6061, 0.4848], ["O", 0.3959, 0.0941, 0.2366], ["N", 0.6529, 0.4305, 0.7868], ["Si", 0.5432, 0.3777, 0.2145], ["O", 0.7107, 0.6506, 0.8363], ["N", 0.3813, 0.4504, 0.7349], ["Hf", 0.2603, 0.3599, 0.8348], ["O", 0.5665, 0.8383, 0.7619], ["O", 0.3179, 0.8808, 0.1595], ["Si", 0.6024, 0.1845, 0.0429], ["O", 0.1418, 0.6378, 0.1281], ["O", 0.7348, 0.4805, 0.4872], ["O", 0.9247, 0.169, 0.3311], ["Si", 0.1937, 0.4981, 0.3973], ["O", 0.7304, 0.0713, 0.288], ["O", 0.3071, 0.4796, 0.9404], ["Si", 0.2993, 0.1309, 0.3253], ["O", 0.5353, 0.3387, 0.3461], ["N", 0.0735, 0.0245, 0.5079]]}, "run_times": ["r²SCAN and HSE06 on the channel's crystal in our DFT code (8 atoms): 26 s on 16 vCPUs (Intel Xeon).", "melt, quench and vibrations of the glass with PET-MAD, 6 runs (118 atoms): 1,035 to 2,835 s each on 4 vCPUs (AMD EPYC, Intel Xeon).", "r²SCAN relaxation of the glass in our DFT code, 6 runs (118 atoms): 209 to 656 s each on 16 vCPUs (AMD EPYC, Intel Xeon).", "levels of the glass in our DFT code, once with HSE06 and twice with dielectric-dependent PBE0, 6 runs (118 atoms): 405 to 1,220 s each on 16 vCPUs (AMD EPYC, Intel Xeon).", "melt and quench of the insulator on the channel with PET-MAD, 10 runs (231 atoms): 681 to 1,693 s each on 16 vCPUs (AMD EPYC, Intel Xeon).", "r²SCAN relaxation of the stack in our DFT code, 10 runs (231 atoms): 125 to 315 s each on 16 vCPUs (AMD EPYC, Intel Xeon)."]}